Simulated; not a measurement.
{"formula": "CsCl", "space_group": "Pm-3m", "property": "the elastic constants, and the bulk, shear and Young's moduli", "method": {"name": "small strains, starting from the crystal as relaxed in RPBE", "program": "our DFT code", "run_in": "RPBE", "as_run": ["Our DFT code strained the relaxed crystal, in RPBE."], "in_general": "The cell is strained slightly along each independent direction, its atoms are relaxed, and the elastic constants are read from the stresses, in the ground state's own method and magnetic order. The moduli are Hill's means for a dense polycrystal at 0 K. They say how a perfect crystal gives at first, and nothing of when it yields or breaks. Our DFT code, VASP or ABINIT gives the forces and stresses, and our own scripts fit the constants to them. Outside our DFT code they also relax the atoms, and they correct VASP's stress for its cutoff."}, "notes": ["Our DFT code strained the relaxed crystal, in RPBE."], "caution": "Some of these results are doubtful; see the notes after them.", "values": {"bulk_modulus_in_GPa": 10, "shear_modulus_in_GPa": 4, "Young's_modulus_in_GPa": 10}, "structure": {"cell": {"a": 4.385}, "sites": [["Cs", "1a", 0, 0, 0], ["Cl", "1b", 0.5, 0.5, 0.5]], "relaxed_in": "RPBE", "starting_structure": "a measured one from the Crystallography Open Database"}, "notes_on_the_results": {"notes": ["Elastic constants in GPa (atoms relaxed under strains of about 1%): C₁₁ = 26.4, C₁₂ = 1.6, C₄₄ = 1.3.", "A polycrystal, by Hill's mean: bulk modulus 9.9 GPa, shear modulus 3.9 GPa, Young's modulus 10.3 GPa, Poisson's ratio 0.33. The crystal is so anisotropic that the mean is only a rough guide, since Reuss's and Voigt's bounds put the shear modulus between 2.1 and 5.7 GPa."]}, "run_times": {"this_calculation": ["Our DFT code, RPBE relaxation in a fixed cell for the elastic constants, 2 runs (2 atoms, 256 k-points, 1 step): 1 s each on 4 vCPUs (Intel Xeon)."]}}